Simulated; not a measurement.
{"material": "amorphous Ti₄₃Te₅₇ oxide", "family": "optical oxide films and glasses", "design": {"base": "Te", "second": "Ti", "second_percent": 43, "third": null, "third_percent": 0, "fourth": null, "fourth_percent": 0}, "nominal_atomic_percent": {"O": 66.67, "Te": 19.0, "Ti": 14.33}, "method": "One cell of this glass, which learned potentials quenched from the melt and DFT then relaxed. One cell's values scatter about the glass's. Springs kept the hot anions from pairing. So fast a quench leaves more disorder than a real glass has, and the composition may really crystallise or unmix. VASP then calculated the cells in r²SCAN+rVV10 at one k-point, without spin. A cell counts as relaxed if no force is over 0.15 eV/Å. A learned potential proposes how the ions follow a strain or a field, and directions in which it slides are pinned. That can leave one cell's modulus a fifth too high. The moduli are Voigt's averages, an upper bound. Neighbours are counted within 1.32 times the cation's usual distance to its three nearest anions, and their means are over the cations. The mean bond length averages each kind of bond's median. The formation energy is from the elements' crystals and molecules, whose runs had their own cutoff and k-meshes, with no correction. The electrons' responses are plain r²SCAN's. The spectrum is of independent electrons on a finer mesh, with the empty bands raised by HSE06's shift. Tauc's line is fitted where α is 30,000 to 200,000 per cm, and no gap is given where it ends well below the cells' lowest transitions. The index is at 633 nm, from ε∞ in a finite field, with that spectrum's dispersion.", "check_against_measurements": {"summary": "Against measurements on dense films and bulk glasses of oxides and oxynitrides, this method's mean error, and its root-mean-square error in a change, were: density 1% low and 5% (45 cases); Young's modulus 18% low and 21% (29 cases); index 1% high and 3% (34 cases); dielectric constant κ 3% low and 37% (76 cases); Tauc gap 13% low and 23% (31 cases, and 1 with no value). Over amorphous materials of all sorts, they were 1% high and 2% for 50 bond lengths, and 1% high and 13% for 53 coordination numbers. No formation energy or thermal conductivity was compared.", "properties": {"density": {"bar": "met", "least_change_taken_as_resolved": "12%"}, "Young's modulus": {"bar": "missed, with an error in a change of 21% (23% among films), against a bar of 11% and 64% for predicting no change", "least_change_taken_as_resolved": "26%"}, "refractive index": {"bar": "missed, with an error in a change of 4.1% among films, against a bar of 3.5% and 19% for predicting no change", "least_change_taken_as_resolved": "7%"}, "dielectric constant κ": {"bar": "missed, with an error in a change of 37% (45% among films), against a bar of 15% and 90% for predicting no change", "least_change_taken_as_resolved": "57%"}, "Tauc gap": {"bar": "missed, with an error in a change of 23%, against a bar of 9% and 39% for predicting no change", "least_change_taken_as_resolved": "26%"}, "mean bond length": {"bar": "missed, with an error in a change of 2.7% among films, against a bar of 2% and 22% for predicting no change", "least_change_taken_as_resolved": "4%"}, "mean coordination number": {"bar": "missed, with an error in a change of 13% (15% among films), against a bar of 10% and 69% for predicting no change", "least_change_taken_as_resolved": "17%"}}}, "atoms_in_the_cell": {"O": 66, "Te": 19, "Ti": 14}, "density_g_per_cm3": 4.89, "youngs_modulus_gpa": 65.105, "mean_coordination": 4.576, "mean_bond_length_angstrom": 1.943, "formation_energy_ev_per_atom": -2.022, "static_dielectric_constant": 22.205, "refractive_index": 2.244, "tauc_gap_ev": 3.755, "bulk_modulus_gpa": 44.065, "shear_modulus_gpa": 25.964, "electronic_dielectric_constant": 4.733, "hse06_gap_between_levels_at_gamma_ev": 3.876, "failures": [], "structure_from_the_learned_potential": {"cubic_cell_side_angstrom": 11.089, "positions_angstrom": {"O": [[9.104, 7.495, 2.104], [4.593, 2.939, 5.782], [7.375, 6.568, 7.745], [6.926, 2.839, 7.932], [1.687, 5.305, 0.712], [7.762, 9.556, 6.225], [0.188, 2.998, 1.102], [3.71, 3.073, 10.227], [1.127, 8.901, 1.641], [10.064, 10.146, 2.814], [1.139, 0.407, 0.9], [7.194, 9.021, 3.448], [3.236, 4.958, 4.458], [3.67, 5.966, 6.779], [5.088, 0.303, 0.252], [5.785, 0.543, 2.847], [5.204, 0.185, 5.965], [6.212, 5.307, 5.755], [9.622, 8.597, 4.763], [1.598, 10.91, 4.792], [2.763, 5.933, 9.469], [3.336, 10.114, 2.883], [3.282, 8.7, 5.773], [4.874, 7.41, 8.463], [10.133, 2.677, 5.645], [10.411, 5.373, 10.501], [6.363, 6.752, 0.525], [9.565, 9.864, 8.452], [9.69, 4.44, 7.913], [7.202, 9.047, 8.755], [3.027, 2.941, 2.027], [8.521, 3.418, 3.393], [10.258, 9.838, 0.121], [4.628, 1.755, 8.177], [5.759, 2.918, 1.517], [3.654, 7.355, 0.556], [0.861, 4.305, 6.501], [0.65, 6.483, 8.197], [0.924, 9.561, 7.06], [1.972, 2.527, 4.947], [11.048, 1.525, 3.314], [5.561, 4.808, 8.901], [9.044, 7.708, 9.734], [5.042, 7.378, 4.611], [6.545, 2.195, 10.371], [6.889, 0.433, 7.812], [5.217, 8.81, 1.969], [0.889, 1.389, 7.064], [0.996, 7.939, 10.362], [0.841, 10.813, 9.341], [0.809, 3.06, 9.183], [4.546, 5.269, 2.176], [10.187, 0.008, 5.806], [9.682, 1.498, 8.137], [10.755, 5.343, 2.685], [6.868, 6.323, 3.006], [4.523, 10.269, 8.815], [7.296, 1.923, 5.321], [8.931, 3.02, 10.119], [8.866, 5.778, 4.425], [1.41, 6.85, 5.534], [8.164, 0.264, 10.222], [2.698, 7.389, 3.183], [3.027, 9.75, 0.021], [2.886, 3.497, 7.724], [7.517, 9.301, 0.631]], "Te": [[1.241, 4.209, 2.175], [10.657, 1.156, 1.502], [8.419, 3.452, 5.326], [4.713, 5.849, 0.322], [6.911, 6.868, 4.847], [8.685, 8.067, 7.904], [2.573, 2.149, 8.998], [6.013, 9.911, 7.305], [2.974, 7.21, 8.086], [4.838, 9.625, 10.56], [8.834, 5.301, 2.57], [0.036, 5.998, 6.469], [6.562, 1.223, 1.073], [5.157, 9.957, 3.554], [8.784, 10.338, 4.717], [2.511, 10.301, 6.33], [8.862, 4.816, 9.614], [10.643, 8.346, 3.021], [4.525, 3.521, 2.958]], "Ti": [[10.879, 10.903, 7.802], [5.364, 2.993, 9.251], [0.539, 1.361, 5.035], [2.923, 3.734, 5.888], [8.014, 1.606, 9.012], [0.986, 9.832, 10.872], [3.242, 6.832, 4.776], [7.06, 8.059, 1.845], [2.918, 8.636, 1.87], [5.685, 5.921, 7.551], [8.725, 9.576, 10.365], [10.91, 2.886, 7.673], [5.816, 1.815, 6.569], [1.001, 6.201, 10.213]]}}, "structure_relaxed_by_dft": {"cubic_cell_side_angstrom": 11.212, "positions_angstrom": {"O": [[9.169, 7.591, 2.155], [4.664, 2.812, 5.711], [7.463, 6.77, 8.021], [7.028, 2.8, 7.962], [1.509, 5.396, 0.536], [7.936, 9.718, 6.31], [0.167, 2.991, 1.145], [3.803, 3.171, 10.181], [1.149, 8.919, 1.598], [10.189, 10.249, 2.806], [1.143, 0.351, 0.965], [7.22, 9.15, 3.473], [3.247, 5.175, 4.794], [4.122, 6.536, 6.962], [5.106, 0.229, 0.159], [5.763, 0.515, 2.743], [5.376, 0.085, 6.074], [6.328, 5.486, 5.977], [9.729, 8.733, 4.779], [1.681, 11.124, 4.862], [2.385, 5.979, 9.196], [3.347, 10.188, 2.83], [3.368, 8.964, 5.816], [4.824, 7.284, 9.2], [10.25, 2.716, 5.71], [10.399, 5.331, 10.608], [6.38, 6.86, 0.592], [9.808, 9.935, 8.568], [9.691, 4.324, 7.969], [7.411, 9.221, 8.876], [2.974, 2.956, 1.759], [8.599, 3.476, 3.487], [10.393, 9.929, 0.119], [4.702, 1.768, 8.174], [5.776, 2.818, 1.377], [3.585, 7.314, 0.682], [0.854, 4.393, 6.675], [11.142, 6.61, 8.335], [1.048, 9.797, 7.162], [1.912, 2.626, 4.885], [11.113, 1.481, 3.351], [5.809, 4.79, 9.026], [9.172, 7.846, 9.931], [5.12, 7.472, 4.611], [6.593, 2.068, 10.396], [6.986, 0.412, 7.914], [5.248, 8.873, 1.999], [0.911, 1.454, 7.088], [0.947, 8.059, 10.36], [0.864, 11.015, 9.498], [0.88, 3.156, 9.189], [4.619, 5.182, 2.092], [10.336, 0.008, 5.849], [9.847, 1.487, 8.233], [10.825, 5.31, 2.744], [6.934, 6.429, 3.106], [4.639, 10.273, 8.861], [7.451, 1.885, 5.393], [8.956, 2.996, 10.21], [8.933, 5.874, 4.495], [1.77, 6.987, 6.333], [8.325, 0.242, 10.304], [2.62, 7.536, 3.419], [3.052, 9.751, 11.129], [3.027, 3.595, 7.676], [7.601, 9.423, 0.689]], "Te": [[1.207, 4.332, 2.035], [10.795, 1.139, 1.531], [8.513, 3.441, 5.418], [4.772, 5.966, 0.261], [6.983, 6.97, 4.942], [8.897, 8.189, 8.095], [2.637, 2.281, 8.97], [6.197, 9.987, 7.383], [3.106, 7.457, 8.286], [4.857, 9.651, 10.634], [8.895, 5.336, 2.674], [0.126, 6.11, 6.542], [6.588, 1.107, 0.966], [5.158, 10.073, 3.514], [8.918, 10.487, 4.814], [2.602, 10.544, 6.404], [8.9, 4.774, 9.659], [10.693, 8.457, 3.035], [4.492, 3.386, 2.704]], "Ti": [[11.075, 11.066, 7.967], [5.486, 2.972, 9.278], [0.542, 1.391, 5.059], [3.032, 3.681, 5.832], [8.156, 1.561, 9.082], [0.989, 9.922, 11.007], [3.376, 7.031, 4.993], [7.128, 8.161, 1.923], [2.896, 8.619, 1.962], [5.844, 6.07, 7.816], [8.807, 9.666, 10.545], [11.035, 2.944, 7.708], [5.91, 1.777, 6.617], [0.776, 6.324, 10.16]]}}, "run_times": ["melt and quench on the learned potential PET-MAD-S 1.6, 4 runs (99 atoms): 5,686 to 6,747 s each on 4 vCPUs (Intel Xeon).", "r²SCAN+rVV10 relaxation in VASP, 6 runs (99 to 102 atoms): 461 to 3,851 s each on 16 vCPUs (AMD EPYC, Intel Xeon).", "r²SCAN response to a field in VASP, 4 runs (99 to 102 atoms): 1,067 to 1,799 s each on 16 vCPUs (Intel Xeon).", "r²SCAN+rVV10 force constants in VASP, 4 runs (99 to 102 atoms): 490 to 864 s each on 16 vCPUs (AMD EPYC, Intel Xeon).", "r²SCAN+rVV10 elastic constants in VASP, 6 runs (99 to 102 atoms): 972 to 2,303 s each on 16 vCPUs (AMD EPYC, Intel Xeon).", "HSE06 levels in VASP, 4 runs (99 to 102 atoms): 238 to 332 s each on 16 vCPUs (AMD EPYC, Intel Xeon).", "r²SCAN optical spectrum in VASP, 4 runs (99 to 102 atoms): 527 to 937 s each on 16 vCPUs (AMD EPYC, Intel Xeon).", "melt and quench on the learned potential PET-MAD-S 1.6 (with VASP's single points, to correct its pressure), 2 runs (102 atoms): 7,747 to 9,757 s each on 4 vCPUs (AMD EPYC)."]}